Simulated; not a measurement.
{"formula": "C6H12N6O9Pb", "space_group": "P-1", "property": "relaxed structure and formation energy", "method": {"name": "r²SCAN+rVV10", "program": "our DFT code", "known_error": "On molecular and organic crystals with hydrogen in our tests, none with a Hubbard U, it put 14 formation energies 0.1 eV per atom below their measured enthalpies, and made volumes 5% too small, on average. Its competing phases and elements may have used any of our builds. Put on one zero, their energies agreed within 0.13 meV per atom in nine of ten, but about one magnetic run in fifty ended in another state."}, "notes": ["The values with spin–orbit coupling rest on a further run, with no atom moved. All the others leave it out. In our tests on six compounds, our DFT code and VASP differed by 0.01 eV per atom on average in the coupling's effect on the formation energy.", "The hull is built from a list of measured and predicted phases of these elements, in the same method. Most of those were relaxed by a learned potential and then loosely by DFT, which in a few left the potential's cell as it was.", "Without spin–orbit coupling, which lowers free atoms of Tl, Pb, Bi and Po, the cohesive energy is too high.", "The formation energy leaves out zero-point energy, which matters with so much hydrogen, and in our tests those of compounds rich in N–H bonds lay 0.06 to 0.19 eV per atom below their measured enthalpies.", "An organic compound can lie far above the hull and still keep, since its bonds change only over high barriers.", "The groups are judged by their atoms' distances, and leave out bonds to metals.", "A label such as C1 counts that element's sites, in the structure's order.", "The formation energy is relative to fcc Pb, graphite, O₂ molecules, N₂ molecules and H₂ molecules.", "Our list of phases has no other structure of this formula, so none was compared.", "The gap in r²SCAN+rVV10 is typically 20 to 30% too narrow, by our tests."], "structure": {"cell": {"a": 7.358, "b": 9.055, "c": 11.409, "alpha": 69.41, "beta": 78.7, "gamma": 67.34}, "sites": [["Pb", "2i", 0.164, 0.4536, 0.1632], ["C", "2i", 0.0566, 0.6966, 0.354], ["C", "2i", 0.148, 0.3045, 0.6492], ["C", "2i", 0.1567, 0.1859, 0.9968], ["C", "2i", 0.1966, 0.1608, 0.8685], ["C", "2i", 0.2615, 0.572, 0.6887], ["C", "2i", 0.3262, 0.385, 0.7575], ["O", "2i", 0.0867, 0.6645, 0.7001], ["O", "2i", 0.0886, 0.3305, 0.0069], ["O", "2i", 0.204, 0.586, 0.3242], ["O", "2i", 0.2486, 0.739, 0.0538], ["O", "2i", 0.2914, 0.9866, 0.5214], ["O", "2i", 0.3043, 0.2175, 0.3815], ["O", "2i", 0.3536, -0.0019, 0.3252], ["O", "2i", 0.3648, 0.6115, 0.9111], ["O", "2i", 0.4985, 0.7789, 0.9278], ["N", "2i", 0.0671, 0.817, 0.3894], ["N", "2i", 0.166, 0.3215, 0.7692], ["N", "2i", 0.1984, 0.048, 0.0939], ["N", "2i", 0.3168, 0.0686, 0.4079], ["N", "2i", 0.3717, 0.7096, 0.9622], ["N", "2i", 0.4004, 0.6286, 0.6175], ["H", "2i", 0.0593, 0.1004, 0.5825], ["H", "2i", 0.0937, 0.1042, 0.861], ["H", "2i", 0.1621, 0.4153, 0.5736], ["H", "2i", 0.1994, 0.8243, 0.3943], ["H", "2i", 0.1927, 0.0573, 0.1806], ["H", "2i", 0.2642, 0.1939, 0.6305], ["H", "2i", 0.2516, 0.9321, 0.0814], ["H", "2i", 0.3461, 0.0706, 0.8604], ["H", "2i", 0.3608, 0.3688, 0.8511], ["H", "2i", 0.3715, 0.7551, 0.5823], ["H", "2i", 0.4607, 0.3161, 0.7107], ["H", "2i", 0.4565, 0.4494, 0.377]], "relaxed_in": "r²SCAN+rVV10", "before_relaxation": {"source": "a measured one from the Crystallography Open Database", "space_group": "P-1", "cell": {"a": 7.441, "b": 9.045, "c": 11.625, "alpha": 69.98, "beta": 79.59, "gamma": 67.05}, "sites": [["Pb", "2i", 0.1594, 0.4556, 0.1639], ["C", "2i", 0.0579, 0.6984, 0.3518], ["C", "2i", 0.1448, 0.3018, 0.6525], ["C", "2i", 0.162, 0.1847, 0.9937], ["C", "2i", 0.1942, 0.1601, 0.8668], ["C", "2i", 0.2608, 0.5692, 0.6938], ["C", "2i", 0.3218, 0.3821, 0.7595], ["O", "2i", 0.0859, 0.6628, 0.7043], ["O", "2i", 0.0955, 0.3287, 0.0036], ["O", "2i", 0.2036, 0.5935, 0.3168], ["O", "2i", 0.2503, 0.7335, 0.054], ["O", "2i", 0.2799, 0.9876, 0.5109], ["O", "2i", 0.3027, 0.219, 0.3823], ["O", "2i", 0.3519, 0.0053, 0.3186], ["O", "2i", 0.3535, 0.6008, 0.9175], ["O", "2i", 0.4837, 0.7769, 0.9224], ["N", "2i", 0.0694, 0.8129, 0.393], ["N", "2i", 0.1635, 0.3198, 0.7717], ["N", "2i", 0.211, 0.0478, 0.0864], ["N", "2i", 0.3134, 0.071, 0.4011], ["N", "2i", 0.3653, 0.7028, 0.9615], ["N", "2i", 0.3963, 0.6249, 0.6288], ["H", "2i", 0.0376, 0.1151, 0.5831], ["H", "2i", 0.1025, 0.1094, 0.8588], ["H", "2i", 0.1665, 0.3961, 0.5844], ["H", "2i", 0.1841, 0.8175, 0.3967], ["H", "2i", 0.1974, 0.0547, 0.1614], ["H", "2i", 0.2448, 0.1953, 0.6426], ["H", "2i", 0.2575, 0.9486, 0.0739], ["H", "2i", 0.3291, 0.082, 0.8569], ["H", "2i", 0.3635, 0.3592, 0.842], ["H", "2i", 0.3671, 0.7329, 0.5896], ["H", "2i", 0.4351, 0.3209, 0.7133], ["H", "2i", 0.4831, 0.4455, 0.3758]]}}, "values": {"formation_energy_eV_per_atom": -0.491, "energy_above_hull_meV_per_atom": 342, "cohesive_energy_eV_per_atom": 4.37, "band_gap_eV": 3.64, "gap_is_direct": true, "least_direct_gap_eV": 3.64, "density_g_per_cm3": 2.63, "volume_Å3_per_atom": 9.63, "magnetic_order": "none", "formation_energy_with_spin_orbit_eV_per_atom": -0.48, "band_gap_with_spin_orbit_eV": 3.6, "least_direct_gap_with_spin_orbit_eV": 3.6, "covalent_groups_of_non_metals_per_formula_unit": {"C6H12N4O3": 1, "NO3": 2}, "dimensions_of_bonding": 1, "is_polar": false, "nearest_neighbours_Å": {"N–H": 1.01, "C–H": 1.09, "O–N": 1.24, "C–O": 1.25, "C–N": 1.32, "Pb–O": 2.49}, "neighbours": {"Pb": "7 O at 2.49 to 2.86 Å and 1 N at 2.68 Å [1 more O at 3.09 Å]", "C1, C3 and C5": "1 O at 1.25 Å, 1 N at 1.32 Å (O–C–N 123 to 124°) and 1 C at 1.51 to 1.52 Å", "C2, C4 and C6": "2 H at 1.09 to 1.10 Å (107 to 108° apart), 1 N at 1.46 to 1.47 Å and 1 C at 1.51 to 1.52 Å (N–C–C 110 to 111°)", "O1 and O3": "1 C at 1.25 Å and 1 Pb at 2.49 to 2.63 Å (C–O–Pb 118 to 121°)", "O2": "1 C at 1.25 Å and 2 Pb at 2.64 Å", "O4, O6 and O9": "1 N at 1.24 to 1.27 Å and 1 Pb at 2.70 to 2.86 Å (N–O–Pb 104 to 122°)", "O5, O7 and O8": "1 N at 1.24 to 1.26 Å", "N1, N3 and N6": "2 H at 1.01 to 1.02 Å (119° apart) and 1 C at 1.32 Å", "N2": "3 C (2 at 1.46 and 1 at 1.47 Å) and 1 Pb at 2.68 Å", "N4 and N5": "3 O at 1.24 to 1.27 Å", "H1, H7, H10 and H12": "1 N at 1.02 Å, facing 1 O at 1.77 to 1.89 Å (N–H···O 159 to 174°)", "H2, H3, H6, H8, H9 and H11": "1 C at 1.09 to 1.10 Å", "H4 and H5": "1 N at 1.01 Å, facing 1 O at 2.02 to 2.13 Å (N–H···O 140 to 144°)"}, "lowest_mixture_of_other_formulas": [{"formula": "NH4HCO3", "space_group": "Pccn", "share_of_atoms": 0.441, "formation_energy_eV_per_atom": -0.965, "structure_is_from": "the Materials Project"}, {"formula": "NH4CH2O2N", "space_group": "Ibam", "share_of_atoms": 0.243, "formation_energy_eV_per_atom": -0.731, "structure_is_from": "the Materials Project"}, {"formula": "PbCO3", "space_group": "Pnma", "share_of_atoms": 0.147, "formation_energy_eV_per_atom": -1.531, "structure_is_from": "the Materials Project"}, {"formula": "N2", "space_group": "P4_2/mnm", "share_of_atoms": 0.088, "formation_energy_eV_per_atom": -0.047, "structure_is_from": "the Materials Project"}, {"formula": "C", "share_of_atoms": 0.081}], "energy_above_that_mixture_meV_per_atom": 342}, "measured": ["Measured at 110 K: a = 7.441 Å, b = 9.045 Å, c = 11.625 Å, α = 69.98°, β = 79.59° and γ = 67.05° (Clapp et al., Dalton transactions, 2006; COD 7006553). The relaxed volume is 3.1% smaller. In the measured cell, the relaxed fractional coordinates put every atom but H within 0.16 Å of its measured place, and every H within 0.23 Å. A measured place of H is often rough, above all where it was found with X-rays, which hardly see H and put it too near the atom that it is bonded to.", "Measured: volume 9.94 Å³/atom (110 K, diffraction)."], "notes_on_the_results": {"notes": ["DFT reaches this structure both by itself and after a learned potential has taken the relaxation's first steps. No distortion of lower symmetry was looked for, except any that an order of spins or orbitals brings, so the crystal may be unstable against one.", "Through its 7 O, Pb shares an edge with 1 Pb, and corners with 3 N. Through its 3 O, N4 shares a corner with 1 Pb. Through its 3 O, N5 shares corners with 2 Pb. That count leaves out C.", "The strongest bonds, judged by their lengths, form chains, and the shortest contact between those is O–H at 1.77 Å. Between atoms other than H it is O–N at 2.79 Å.", "No moments survive from a start with parallel spins.", "The band gap is direct, at Γ. The conduction bands are as low at a point near k = (0.13, −0.2, 0.13), to within 0.01 eV. Here k is in the reciprocal axes of the conventional cell."]}, "run_times": {"relaxation_and_ground_state": ["The learned potential PET-MAD, first guess at the structure, which DFT may not use (68 atoms): 53 s on 4 vCPUs (AMD EPYC).", "Our DFT code, r²SCAN+rVV10 single point, 3 runs (68 atoms): from 10 s (12 k-points) to 15 s (18 k-points, spin-polarised) on 16 vCPUs, summing to 37 s.", "Our DFT code, r²SCAN+rVV10 relaxation, 3 runs (68 atoms): from 32 s (12 k-points, 11 steps) to 72 s (18 k-points, 14 steps) on 16 vCPUs (Intel Xeon), summing to 2.6 min.", "Our DFT code, r²SCAN+rVV10 single point with band energies, 2 runs (68 atoms, 18 k-points): 25 s (bands at 22 k-points) and 56 s (bands at 94 k-points) on 16 vCPUs (Intel Xeon).", "Our DFT code, r²SCAN+rVV10+SOC single point with band energies (68 atoms, 12 k-points, bands at 12 k-points): 77 s on 16 vCPUs (Intel Xeon).", "Together these used 97 vCPU-minutes."]}}